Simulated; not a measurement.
{"formula": "CoF2", "space_group": "P4_2/mnm", "property": "relaxed structure and ground state", "method": {"name": "revPBE", "program": "dft", "in_general": "The crystal is relaxed with density functional theory in a plane-wave PAW code, using revPBE, a GGA functional, with spin. DFT starts from a learned potential's guess (PET-MAD or PET-OMat) where that lies near the starting structure, and from the starting structure too where the guess goes far. A few collinear magnetic orders are tried wherever a moment survives, and the relaxation keeps the starting symmetry unless such an order lowers it. All this is at 0 K, for perfectly ordered crystals, without zero-point energy, spin–orbit coupling, a Hubbard U or long-range dispersion forces."}, "structure": {"cell": {"a": 4.809, "c": 3.24}, "sites": [["Co", "2a", 0, 0, 0], ["F", "4f", 0.3038, 0.3038, 0]], "relaxed_in": "revPBE", "starting_structure": "a measured one from the Crystallography Open Database", "before_relaxation": {"space_group": "P4_2/mnm", "cell": {"a": 4.696, "c": 3.179}, "sites": [["Co", "2a", 0, 0, 0], ["F", "4f", 0.3034, 0.3034, 0]]}}, "values": {"volume_Å3_per_atom": 12.49, "density_g_per_cm3": 4.3, "formation_energy_eV_per_atom": -1.655, "band_gap_eV": 0.74, "least_direct_gap_eV": 0.79, "magnetic_order": "antiferromagnetic", "net_spin_moment_μB_per_formula_unit": 0.0, "largest_atomic_spin_moment_μB": 2.55}, "measured": ["Measured at 293 K: a = 4.696 Å and c = 3.179 Å (O'Toole and Streltsov, Acta Crystallographica B, 2001; COD 2103614). The relaxed volume is 6.9% larger. In the measured cell, the relaxed fractional coordinates put every atom within 0.01 Å of its measured place."], "notes_on_the_results": {"notes": ["Relaxed CoF₂: space group P4_2/mnm, 6 atoms in the primitive cell, 12.49 Å³ per atom, 4.30 g/cm³", "Neighbours: Co has 6 F (2 at 2.07 and 4 at 2.10 Å) [CoF₆ octahedron, angles 79 to 101°]. F has 3 Co (1 at 2.07 and 2 at 2.10 Å). The shortest Co–Co distance is 3.24 Å.", "Formation energy: −1.655 eV per atom, from ferromagnetic hcp Co (space group P6_3/mmc) and F₂ molecules.", "Magnetism: antiferromagnetic, with no net moment. Spins are parallel out to 3.24 Å, and opposed in all of the Co–Co pairs at 3.77 Å and in none at 4.81 Å. The spins form alternating (100) layers, 2.4 Å apart. The moments within atomic spheres, whose radii are about 0.4 of each atom's shortest bond and so grow with it, are Co ±2.55 μB.", "This is the lowest state found from ten collinear starts. On the structure relaxed from parallel spins, rougher runs with fewer k-points give the states these energies in meV per Co, by the share of Co–Co pairs that are opposed: this order (none at 3.26 Å, all at 3.76 Å and none at 4.79 Å), −21; half at 3.26 Å, 3/4 at 3.76 Å and none at 4.79 Å, −18.8; all at 3.26 Å, half at 3.76 Å and half at 4.79 Å, −16.5; all at 3.26 Å, half at 3.76 Å and none at 4.79 Å, −15.5; parallel, 0. With each relaxed and with the full k-points, this state lies 22 meV per Co below parallel spins. The list leaves out further states, from −15.2 up.", "Band gap (revPBE): 0.74 eV, indirect, from M to A. The least direct gap is 0.79 eV, at a point near k = (0.39, 0.33, 0.5). Here k is in the reciprocal axes of the conventional cell."]}, "run_times": {"this_calculation": ["revPBE single point, 16 runs: from 1 s (6 atoms, 144 k-points, light settings) to 18 s (24 atoms, 36 k-points, spin-polarised, light settings) on 4 vCPUs (AMD EPYC), summing to 1.8 min.", "revPBE relaxation, 2 runs (6 atoms, spin-polarised): 24 s (250 k-points, 7 steps) and 25 s (504 k-points, 5 steps) on 4 vCPUs (AMD EPYC).", "revPBE single point with band energies, 2 runs (6 atoms, 504 k-points, spin-polarised): 14 s (bands at 57 k-points) and 21 s (bands at 264 k-points) on 4 vCPUs (AMD EPYC).", "Together these used 13 vCPU-minutes."]}}